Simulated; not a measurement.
{"material": "amorphous As₂₃Sb₂₃Se₅₄", "nominal_atomic_percent": {"As": 23.0, "Sb": 23.0, "Se": 54.0}, "how_its_cells_were_made": "A learned potential (a NEP) cooled 6 melts of about 100 atoms (starting temperature 1200 K) at 0.7 K/ps, under 0.3 GPa, and another, PET-MAD, annealed them. VASP, in r²SCAN+rVV10 without spin, then relaxed each glass's atoms and volume at 0 K. The melts were cooled under a load, which was chosen to bring six trial glasses near their measured densities. So fast a quench leaves more disorder than a real glass has, and the composition may really crystallise or unmix.", "cell": "Number 2 of 6. One cell's values scatter about the glass's.", "atoms_in_the_cell": {"As": 23, "Sb": 23, "Se": 54}, "structure": {"method": "A learned potential's quench, last relaxed in r²SCAN+rVV10 by our DFT code.", "cubic_cell_side_angstrom": 14.314, "positions_angstrom": {"As": [[1.31, 3.99, 3.85], [8.37, 13.54, 12.59], [10.99, 4.3, 3.09], [1.94, 0.34, 8.9], [6.25, 4.08, 13.51], [5.22, 10.83, 2.54], [9.06, 0.87, 10.85], [1.07, 1.68, 1.33], [12.0, 1.05, 4.58], [13.52, 5.45, 11.44], [3.65, 2.1, 9.27], [4.08, 0.5, 4.53], [5.56, 8.61, 3.97], [12.57, 10.1, 6.05], [12.93, 2.32, 1.24], [7.8, 4.93, 9.88], [14.19, 11.46, 0.64], [13.26, 2.61, 9.75], [0.51, 7.7, 8.33], [8.22, 5.19, 7.37], [8.7, 4.82, 3.99], [11.37, 9.88, 12.54], [3.52, 12.42, 5.01]], "Sb": [[2.37, 13.12, 12.54], [6.45, 13.41, 2.32], [3.4, 5.72, 7.04], [1.99, 8.9, 3.31], [10.74, 0.71, 8.26], [5.98, 4.45, 1.92], [11.54, 7.72, 6.81], [10.83, 12.73, 3.01], [10.94, 5.61, 14.15], [10.6, 8.35, 3.17], [6.85, 0.99, 7.81], [8.31, 11.14, 0.4], [11.98, 0.31, 13.95], [6.16, 10.91, 6.74], [11.48, 11.51, 8.63], [5.03, 0.9, 11.98], [5.68, 7.36, 11.26], [1.86, 6.96, 13.84], [10.79, 2.4, 12.27], [7.96, 10.59, 10.03], [1.56, 9.73, 11.11], [0.49, 2.21, 7.57], [0.82, 10.47, 6.83]], "Se": [[6.37, 13.86, 4.87], [7.55, 2.82, 3.22], [6.12, 9.78, 0.57], [2.18, 4.0, 9.02], [3.48, 4.33, 4.82], [12.16, 6.3, 3.78], [6.57, 12.3, 11.56], [13.61, 5.71, 9.0], [13.87, 13.43, 1.88], [13.27, 4.4, 0.07], [7.0, 2.04, 10.36], [8.34, 12.14, 8.02], [9.96, 0.17, 1.29], [2.61, 7.79, 9.49], [1.47, 0.92, 11.24], [1.11, 12.49, 5.22], [8.78, 11.03, 3.01], [9.85, 14.28, 4.93], [9.26, 9.07, 13.43], [11.71, 3.33, 5.2], [4.01, 7.45, 2.58], [14.14, 11.63, 8.93], [12.81, 9.77, 3.72], [6.35, 6.01, 6.34], [7.94, 6.2, 2.13], [10.86, 11.91, 11.25], [11.17, 5.94, 11.52], [5.41, 5.13, 9.96], [0.47, 7.79, 1.56], [4.32, 0.51, 2.1], [9.46, 8.57, 5.48], [2.18, 3.91, 1.61], [14.27, 12.09, 12.61], [9.39, 3.57, 14.13], [11.82, 10.79, 0.42], [5.5, 6.36, 13.69], [6.89, 0.7, 13.81], [12.95, 0.22, 6.67], [2.94, 11.08, 2.01], [4.16, 8.98, 5.81], [3.07, 9.15, 13.14], [10.99, 8.99, 9.05], [8.51, 2.72, 6.88], [4.82, 2.43, 7.2], [5.84, 9.53, 8.9], [11.22, 3.21, 8.61], [8.24, 7.14, 10.76], [4.08, 3.01, 13.06], [3.28, 11.71, 10.61], [12.51, 0.36, 10.2], [1.13, 1.52, 3.78], [4.18, 12.55, 7.35], [0.98, 6.63, 6.24], [14.01, 7.58, 12.48]]}}, "density": {"method": "The volume that VASP's r²SCAN+rVV10 gave after the learned potential's quench.", "known_error": "It was about 4% under the measured density in 32 chalcogenide glasses and films.", "g_per_cm3": 4.98}, "thermal_conductivity": {"method": "Calculated by the harmonic theory of Allen and Feldman, in r²SCAN+rVV10 without spin, by our plane-wave PAW DFT code. That relaxed the cell's atoms again at its volume, to 0.003 eV/Å, and found its force constants by perturbation theory, at 300 eV and Γ. They were interpolated to 4×4×4 wavevectors, with the long-ranged forces of the Born charges. A mode's diffusivity sums its couplings to the others by the heat flux, and we gave that sum's delta function a Gaussian's standard deviation of 0.34 meV, which is four spacings of the lower half of the modes. The modes have Bose–Einstein statistics, and the structure is frozen at every temperature. Anharmonicity, the long free paths of sound waves, any electrons' heat and a film's interfaces are left out.", "known_error": "It usually reads low, and it failed its check on changes. For about 35 chalcogenide glasses and films at room temperature, it gave a median of about 0.75 of the measured value, and 0.6 to 1.15 for eight in ten. Most bulk selenides read about 0.7, as did Ge₂Sb₂Te₅, the best-measured film, while one laboratory's films and two Te-rich glasses mostly read high. It followed the changes among bulk Ge–Ga–Se glasses, but among like tellurides it did worse than assuming none. Other temperatures are unchecked, and many such glasses soften or crystallise below 600 K.", "at_300_k_w_per_m_k": 0.151, "along_x_y_and_z_at_300_k_w_per_m_k": [0.151, 0.14, 0.161], "by_temperature_w_per_m_k": {"100 K": 0.138, "150 K": 0.145, "200 K": 0.148, "250 K": 0.15, "300 K": 0.151, "400 K": 0.151, "500 K": 0.152, "600 K": 0.152}}, "dielectric_response": {"method": "Perturbation theory in r²SCAN+rVV10 by our DFT code, on one shifted k-point, with the ions' part from the harmonic modes at Γ. One soft mode can dominate that part in a cell.", "known_error": "These weren't checked against measurements, and defect levels in a quenched cell's gap can inflate them. In 99 chalcogenide cells the electronic constant was a median 6% above that of a method in VASP, and the static one 9%. In this cell, the program warned that the k-points may be too few for this response.", "electronic_dielectric_constant": 10.9, "static_dielectric_constant": 20.8, "mean_born_charges_e": {"As": 1.33, "Sb": 2.74, "Se": -1.73}}, "run_times": ["r²SCAN+rVV10 relaxation, perturbation theory with a field and Allen–Feldman sums in our DFT code (100 atoms): 1,425 s on 16 vCPUs (AMD EPYC)."]}